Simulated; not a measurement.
{"formula": "Eu2(CO3)3", "space_group": "C2", "property": "refractive index and optical absorption", "method": {"name": "r²SCAN by independent particles, moved to HSE06's gap, without excitons, local fields, phonons or spin–orbit coupling", "program": "dft", "known_error": "We have no test on magnets, and in our tests on 54 other crystals with direct gaps over 1.2 eV, it missed the refractive index measured below the gap by 3% on average."}, "notes": ["Spin–orbit coupling, which is left out, splits a partly filled f shell, and may change the gap and this spectrum markedly.", "The onsets share the error of HSE06's gap. We have no test on trivalent europium, whose empty 4f level may set the gap, and in our tests on three chalcogenides of divalent europium, whose gaps start from 4f levels, HSE06 was 1 to 1.5 eV narrower than the measured gap.", "Coordinates of k are in the reciprocal axes of the conventional cell.", "The remaining notes are on the crystal's structure and ground state.", "r²SCAN puts Eu's filled 4f levels too high, which narrows the gap of a compound of divalent Eu or closes it, and its volume can be 5% too small. It also binds trivalent Eu too weakly, by about 0.6 eV for each Eu atom beyond its usual error, in our test against measurement.", "Beside the open 4f shell of trivalent Ce, Eu or Yb, the gap in r²SCAN usually opens at the 4f levels, and was 4 to 8 times too narrow in our tests on five oxides.", "r²SCAN can choose the wrong magnetic order, or give one to a crystal that really has none."], "caution": "Some of these results are doubtful; see the notes after them.", "structure": {"cell": {"a": 13.096, "b": 9.282, "c": 9.263, "beta": 134.79}, "sites": [["Eu", "4c", 0.0273, 0, 0.2516], ["Eu", "4c", 0.0273, 0.4476, 0.3047], ["C", "2a", 0, 0.3088, 0], ["C", "2b", 0, 0.1419, 0.5], ["C", "4c", 0.1658, 0.7244, 0.4057], ["C", "4c", 0.2492, 0.4778, 0.8331], ["O", "2a", 0, 0.4472, 0], ["O", "2b", 0, 0.0027, 0.5], ["O", "4c", 0.0073, 0.2423, 0.1275], ["O", "4c", 0.0135, 0.2079, 0.6334], ["O", "4c", 0.0277, 0.7266, 0.2766], ["O", "4c", 0.129, 0.9714, 0.1095], ["O", "4c", 0.1309, 0.4861, 0.646], ["O", "4c", 0.2308, 0.604, 0.4606], ["O", "4c", 0.2329, 0.8445, 0.4751], ["O", "4c", 0.2466, 0.4764, 0.9693]], "relaxed_in": "r²SCAN", "starting_structure": "a guess, made by putting other elements into another crystal's structure, and relaxing or resizing it with learned potentials"}, "values": {"refractive_index_at_long_wavelengths": 1.71, "electronic_permittivity": 2.94, "refractive_index_at_589_nm": 1.79, "refractive_index_at_589_nm_by_polarisation": {"at 22° from a": 1.78, "along b": 1.8, "at 22° from c": 1.8}, "birefringence_at_long_wavelengths": 0.016, "birefringence_at_589_nm": 0.022, "abbe_number": 8.6, "onset_of_direct_absorption_at_1_per_μm_eV": 3.11, "onset_above_band_gap_eV": 0.02, "onset_of_direct_absorption_at_10_per_μm_eV": 3.16, "direct_absorption_at_589_nm_per_μm": 0, "efficiency_of_an_ideal_solar_cell_0.5_μm_thick_by_direct_absorption_percent": 3.4}, "ground_state": {"method": "r²SCAN", "program": "dft", "energy_above_hull_meV_per_atom": 0, "magnetic_order": "ferromagnetic", "kind_of_order_is_decided_in_this_method": false}, "notes_on_the_results": {"notes": ["Every transition is moved up by 2.78 eV, which makes the least direct gap 3.11 eV, as in HSE06. The band gap in HSE06 is 3.08 eV, and without phonons nothing is absorbed between the two.", "The transition across r²SCAN's least direct gap, at a point near k = (0.03, 0.04, −0.11), is forbidden or nearly so: its Kane energy 2|p|²/m is under 0.01 eV. No transition at that point up to 3.0 eV higher has a mean Kane energy of 1 eV. But absorption is strong just above that gap, so the transition across the least direct gap doesn't describe the edge.", "Up to 10 eV, the mean ε₂, smoothed by 0.1 eV, has peaks of 3.1 at 3.3 eV and 0.35 at 5.5 eV.", "Sunlight (AM1.5G) offers 1.4 mA/cm² above the band gap of 3.08 eV, of which a film 500 nm thick on a mirror, with no reflection at its front, absorbs 1.3. With only the radiative loss of a perfect absorber with that gap, a film's efficiency would be 3.4%. That is as uncertain as the absorption near the edge.", "The shift exceeds the gap that it corrects, so the strength of the absorption near the edge is uncertain. Where that absorption is strong, the index is uncertain too, even at long wavelengths. In a magnet one shift for all transitions is crude, and those within an ion's own shell, which colour many such crystals, are missing. r²SCAN misplaces the f levels of Eu, so the transitions from or to them are unreliable.", "The remaining notes are on the crystal's structure and ground state.", "The crystal's relaxation began in space group I2_13 with 28 atoms in the primitive cell, and didn't keep that symmetry.", "Its Eu has a moment of about 6 μB, which marks it as trivalent, or nearly so. The real trivalent ion has no moment in its ground state, since its orbital moment, which is left out here, cancels its spin. r²SCAN also puts its one empty majority-spin 4f level at or just above the Fermi level, which closes any real gap or makes it far too narrow.", "The magnetic order is undecided, since an order that lay near or below parallel spins in rougher runs has no final run on this structure."]}, "run_times": {"this_property": ["HSE06 single point with band energies (28 atoms, 3×3×3 k-mesh, bands at 7 k-points, spin-polarised): 4.2 min on 16 vCPUs (Intel Xeon).", "r²SCAN single point with independent-particle optics (28 atoms, 105 k-points, 245 bands, k·p interpolation between the k-points, spin-polarised): 4.2 min on 16 vCPUs (Intel Xeon).", "r²SCAN single point with independent-particle optics (28 atoms, 105 k-points, 1 k-point for the optics, 81 empty bands, spin-polarised): 5.2 min on 16 vCPUs (Intel Xeon).", "Together these used 3.6 vCPU-hours."]}}